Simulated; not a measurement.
{"formula": "Co5Ni4Ir", "space_group": "P1", "property": "Mössbauer parameters", "of": {"nucleus": "193Ir"}, "method": {"name": "r²SCAN", "program": "dft", "known_error": "These runs use the DFT code's usual PAW data, as the ground state did."}, "notes": ["The hyperfine field rests on the calculated magnetic order, leaves out its orbital and dipolar parts, which can be as large, and isn't given as a value. It has hardly been tested at this nucleus, and may be several times off.", "Spin–orbit coupling is left out, which can move the gradients at and beside Ir. In our tests it moved some heavy elements' by next to nothing, and Bi's in Bi₂Se₃ by over half.", "The gradients are those of the magnetic state, whose order, uneven filling of the orbitals or slight distortion can give a site a gradient or an asymmetry that the structure's symmetry forbids.", "The remaining notes are on the crystal's structure and ground state.", "r²SCAN puts the magnetic metals Cr, Fe and Co too low in energy beside many of their compounds, so one that has been made can seem unstable, most of all where that element is among its competing phases.", "The magnetic orders were compared without spin–orbit coupling, which is strong on Ir, and can change which is lowest.", "r²SCAN can give a metal moments that are too large, or that the real one lacks, and can choose the wrong order."], "structure": {"cell": {"a": 4.311, "b": 4.767, "c": 6.483, "alpha": 108.95, "beta": 89.93, "gamma": 116.75}, "sites": [["Co", "1a", 0, 0, 0], ["Co", "1a", 0.0498, 0.7951, 0.2972], ["Co", "1a", 0.2621, 0.2064, 0.7098], ["Co", "1a", 0.5978, 0.198, 0.1972], ["Co", "1a", 0.6548, 0.0133, 0.5056], ["Ni", "1a", 0.4049, 0.8114, 0.8085], ["Ni", "1a", 0.4613, 0.6044, 0.0978], ["Ni", "1a", 0.8052, 0.617, 0.6108], ["Ni", "1a", 0.8587, 0.4033, 0.9025], ["Ir", "1a", 0.2049, 0.4087, 0.4053]], "relaxed_in": "r²SCAN", "starting_structure": "a calculated one from the Alexandria database"}, "values": {"sites": {"Ir": {"isomer_shift_mm_per_s": 1.11, "quadrupole_splitting_mm_per_s": -0.77, "Vzz_1e21_V_per_m2": -4.84, "asymmetry": 0.48, "Vzz_axis": "at 19° to its shortest bond (to Co)", "contact_hyperfine_field_T": null}}}, "ground_state": {"method": "r²SCAN", "program": "dft", "energy_above_hull_meV_per_atom": 22, "magnetic_order": "ferromagnetic"}, "notes_on_the_results": {"notes": ["The parameters are for atoms at rest. Velocities are for the γ ray of 73 keV. The splitting has the sign of eQVzz, for the ground level's tabulated quadrupole moment Q of +751 mb (Stone, IAEA, INDC(NDS)-0833, 2021).", "At Ir the calculation gives a contact hyperfine field of −72.3 T, counted as positive along the crystal's net spin moment.", "By Löwdin's projections in the DFT code, Ir's d orbitals hold 8.13 electrons, and dxy + dx²−y² − (dxz + dyz)/2 − dz² is −0.03, with z along the axis of Vzz. These counts move charge from anions to cations, so they compare only between sites with like neighbours, and to about 0.03 electron. A positive imbalance makes Vzz more positive, but uneven p orbitals, which aren't counted, often outweigh it.", "The isomer shift is against Ir metal, from the density at the nucleus by a straight line that is fitted to the measured shifts of 7 sites. So few sites make the known error itself unsure, and five of them are complex ions, which we calculated in salts of our own choice."]}, "run_times": {"this_property": ["r²SCAN single point with electric field gradients (10 atoms, 3,740 k-points, spin-polarised): 7.3 min on 60 vCPUs (Intel Xeon).", "r²SCAN single point with electric field gradients on a coarser k-mesh as a check (10 atoms, 1,792 k-points, spin-polarised): 4.8 min on 16 vCPUs (Intel Xeon).", "r²SCAN single point (10 atoms, 880 k-points, spin-polarised): 4.5 min on 16 vCPUs (AMD EPYC).", "Together these used 9.8 vCPU-hours."]}}